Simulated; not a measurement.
{"formula": "Ce2PICl", "space_group": "P3m1", "property": "magnetic ground state among collinear orders", "method": {"name": "r²SCAN+rVV10", "program": "dft", "known_error": "On compounds of Ce, Yb and the actinides in our tests, it told rightly whether a magnet has a net moment or is an antiferromagnet in 29 of 41, and gave moments to 30 of 43 that have no magnetic order. Its competing phases and elements may have used any of our builds. Put on one zero, their energies agreed within 0.13 meV per atom in nine of ten, but about one magnetic run in fifty ended in another state."}, "notes": ["The moments are spins alone, and a site's is that within a sphere whose radius is about 0.4 of its atom's shortest bond.", "A label such as Ce1 counts that element's sites, in the structure's order.", "The values with spin–orbit coupling rest on a further run, with no atom moved and the spins started along c. All the others leave it out. A small change in Ce's spin doesn't show that the coupling matters little.", "r²SCAN leaves the 4f electron of trivalent Ce at the Fermi level, which can make an insulator a metal. A partly filled 4f shell has several states in r²SCAN, and a calculation can end in one that is up to 0.1 eV per atom above the lowest.", "Without a U, r²SCAN+rVV10 can turn an insulating oxide or halide with moments into a metal.", "r²SCAN+rVV10 can give a metal moments that are too large, or that the real one lacks, and can choose the wrong order.", "The moment on Ce is the spin alone, without the orbital moment, which opposes the spin and is usually larger."], "caution": "Some of these results are doubtful; see the notes after them.", "structure": {"cell": {"a": 4.206, "c": 10.087}, "sites": [["Ce", "1a", 0, 0, 0], ["Ce", "1b", "1/3", "2/3", 0.3189], ["P", "1c", "2/3", "1/3", 0.1593], ["I", "1a", 0, 0, 0.5307], ["Cl", "1b", "1/3", "2/3", 0.8405]], "relaxed_in": "r²SCAN+rVV10", "starting_structure": "a calculated one from the Open Quantum Materials Database"}, "values": {"magnetic_order": "antiferromagnetic", "kind_of_order_is_decided_in_this_method": false, "net_moment_μB_per_formula_unit": 0.0, "site_moments_μB": {"Ce1": [1.0, -1.0], "Ce2": [0.99, -0.99]}, "with_spin_orbit": {"sizes_of_spin_moments_μB": {"Ce": 0.98}}, "without_it_on_the_same_k_points": {"sizes_of_spin_moments_μB": {"Ce": 0.99}}, "list_of_orders": [{"order": "spins opposed in 2/3 of the Ce1–Ce2 pairs at 4.04 Å and 2/3 at 7.30 Å", "energy_meV_per_magnetic_atom": -85}, {"order": "spins opposed in half of the Ce1–Ce2 pairs at 4.04 Å and half at 7.30 Å", "energy_meV_per_magnetic_atom": -81}, {"order": "spins opposed in 2/3 of the Ce1–Ce2 pairs at 4.04 Å and 1/3 at 7.30 Å", "energy_meV_per_magnetic_atom": -60}, {"order": "spins opposed in all of the Ce1–Ce2 pairs at 4.04 Å and all at 7.30 Å with another filling of the orbitals", "energy_meV_per_magnetic_atom": -58}, {"order": "the ground state's order (spins opposed in 1/3 of the Ce1–Ce2 pairs at 4.04 Å and 1/3 at 7.30 Å)", "energy_meV_per_magnetic_atom": -5.9}, {"order": "spins opposed in all of the Ce1–Ce2 pairs at 4.04 Å and all at 7.30 Å", "energy_meV_per_magnetic_atom": 0}]}, "ground_state": {"method": "r²SCAN+rVV10", "program": "dft", "energy_above_hull_meV_per_atom": 0}, "notes_on_the_results": {"notes": ["By their coarse meshes of k-points, the list's energies can be several meV off.", "The crystal's relaxation moved far from the starting structure.", "The magnetic order is undecided, since the lowest states are too close to rank with confidence. One of them has a net moment of 1.1 μB per formula unit, and the values are for another. Spins are opposed in 1/3 of the Ce1–Ce2 pairs at 4.03 Å and in 2/3 of the Ce1–Ce1 pairs at 4.21 Å. The spins form (100) layers 1.2 to 2.4 Å apart, two up and two down.", "This is the lowest state found from 20 collinear starts. The list's distances and energies, per Ce, are from rougher runs with fewer k-points, on the structure relaxed from parallel spins. With the two compared states relaxed and with the full k-points, this state lies 47 meV per Ce below parallel spins. The order that is lowest in the list has no final run to set against this one, so the pattern of the opposed spins is in doubt. The list leaves out further states, from −29 up.", "In our runs on such 4f spins, the parallel order and the best opposed one mostly lie within a few meV, so a difference this large probably comes from another filling of the 4f orbitals. So the order is in doubt."]}}